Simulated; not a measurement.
{"material": "amorphous Ge₃₂Si₂₉Te₃₉", "family": "selector and phase-change alloys", "design": {"base": "Si", "second": "Ge", "second_percent": 32, "third": "Te", "third_percent": 39, "fourth": null, "fourth_percent": 0}, "nominal_atomic_percent": {"Ge": 32.0, "Si": 29.0, "Te": 39.0}, "method": "A learned potential (a NEP) cooled 6 melts of about 100 atoms (starting temperature 1200 K) at 0.7 K/ps, under 0.3 GPa, and another, PET-MAD, annealed them. r²SCAN+rVV10 then relaxed each glass's atoms and volume at 0 K. The melts were cooled under a load, which was chosen to bring six trial glasses near their measured densities. So fast a quench leaves more disorder than a real glass has, and the composition may really crystallise or unmix. VASP then calculated the cells in r²SCAN+rVV10 at one k-point, without spin. A cell counts as relaxed if no force is over 0.15 eV/Å. A learned potential proposes how the ions follow a strain or a field, and directions in which it slides are pinned. That can leave one cell's modulus a fifth too high. The moduli are Voigt's averages, an upper bound. Neighbours are counted within 0.4 Å of the sum of their covalent radii but not across four-membered rings, and their means are over the atoms. The mean bond length averages each kind of bond's median. The formation energy is from the elements' crystals and molecules, whose runs had their own cutoff and k-meshes, with no correction. The electrons' responses are plain r²SCAN's. The spectrum is of independent electrons on a finer mesh, with the empty bands raised by HSE06's shift. Tauc's line is fitted where α is 100,000 to 400,000 per cm. The index is at 1550 nm, from that spectrum alone. The index leaves out the defects' absorption, below the Tauc gap or under 0.25 eV in r²SCAN. A nearly gapless cell's index can be a fifth from the others'.", "check_against_measurements": {"summary": "Against measurements on chalcogenide films and glasses, this method's mean error, and its root-mean-square error in a change, were: density 3% low and 4% (32 cases, and 1 with no value); Young's modulus 14% low and 20% (32 cases); index 7% high and 11% (18 cases); dielectric constant κ 4% high and 24% (8 cases, and 2 with no value); Tauc gap 22% low and 29% (27 cases). Over amorphous materials of all sorts, they were 1% high and 2% for 50 bond lengths, and 1% high and 13% for 53 coordination numbers. Between like materials the Tauc gap did no better than predicting no change. There were too few cases to judge dielectric constant κ. No formation energy or thermal conductivity was compared.", "properties": {"density": {"bar": "met", "least_change_taken_as_resolved": "10%"}, "Young's modulus": {"bar": "missed, with an error in a change of 20%, against a bar of 13% and 44% for predicting no change", "least_change_taken_as_resolved": "22%"}, "refractive index": {"bar": "missed, with an error in a change of 11%, against a bar of 3.5% and 22% for predicting no change", "least_change_taken_as_resolved": "13%"}, "mean bond length": {"bar": "missed, with an error in a change of 2.7% among films, against a bar of 2% and 22% for predicting no change", "least_change_taken_as_resolved": "4%"}, "mean coordination number": {"bar": "missed, with an error in a change of 13% (15% among films), against a bar of 10% and 69% for predicting no change", "least_change_taken_as_resolved": "17%"}}, "failed": {"Tauc gap, between like materials": "an error in a change of 29%, against a bar of 9% and 24% for predicting no change"}}, "remarks": ["Tauc's line is fitted to the cells' mean r²SCAN spectrum of independent electrons, raised by that much, where α is 100,000 to 400,000 cm⁻¹."], "caution": "Some of these results are doubtful; see the notes after them.", "density_g_per_cm3": {"mean": 4.689, "standard_error": 0.026, "cells": 6}, "youngs_modulus_gpa": {"mean": 40.069, "standard_error": 1.661, "cells": 6}, "refractive_index": {"mean": 4.158, "standard_error": 0.135, "cells": 4}, "static_dielectric_constant": {"mean": 17.866, "standard_error": 0.996, "cells": 3}, "tauc_gap_ev": {"mean": 0.658, "standard_error": 0.057, "cells": 4}, "mean_coordination": {"mean": 3.223, "standard_error": 0.01, "cells": 6}, "mean_bond_length_angstrom": {"mean": 2.532, "standard_error": 0.002, "cells": 6}, "formation_energy_ev_per_atom": {"mean": 0.095, "standard_error": 0.005, "cells": 6}, "reuss_lower_bound_on_youngs_modulus_gpa": 38.049, "neighbours": {"Ge": {"Ge": {"number": 1.062, "median_distance_angstrom": 2.512}, "Si": {"number": 1.203, "median_distance_angstrom": 2.422}, "Te": {"number": 1.464, "median_distance_angstrom": 2.688}}, "Si": {"Ge": {"number": 1.328, "median_distance_angstrom": 2.422}, "Si": {"number": 1.345, "median_distance_angstrom": 2.354}, "Te": {"number": 1.328, "median_distance_angstrom": 2.542}}, "Te": {"Ge": {"number": 1.201, "median_distance_angstrom": 2.688}, "Si": {"number": 0.987, "median_distance_angstrom": 2.542}, "Te": {"number": 0.043, "median_distance_angstrom": 2.898}}}, "spectrum": {"note": "Near and below the gap it includes the defect states that so fast a quench leaves.", "photon_energy_ev": [0.2, 0.7, 1.2, 1.7, 2.2, 2.7, 3.2, 3.7], "epsilon_2": [0.0, 2.22, 5.175, 8.309, 10.343, 12.067, 14.017, 15.133]}, "notes_on_the_results": {"remarks": ["Cell 2 gave no response to a field. Its ε∞ was very uneven or far too large, as a level in the gap can make it, and is left out.", "Cell 1's response to a field is kept, but is doubtful. Its gap in r²SCAN is under 0.25 eV on the spectrum's finer mesh, and defect levels often inflate such a cell's ε∞, which here is 14.7.", "Where a cell's gap on that mesh is over 0.25 eV, ε∞ is 12.9, 12.4.", "HSE06's highest filled and lowest empty levels at Γ, which may be a defect's, lie 0.59, 0.70, 0.88, 0.74 eV apart in the cells. It puts the six levels on each side of the gap 0.32 eV further apart, on average, than r²SCAN does.", "The cells' own indices are 4.323, 4.442, 3.984, 3.878, and those cells' mean density is 4.674 g/cm³.", "These cells' mean spectrum absorbs at the index's wavelength (α is about 30,000 cm⁻¹), so that figure is the real part."]}, "run_times": ["melt and quench on a learned NEP in LAMMPS, and an anneal on PET-MAD-S 1.6, 6 runs (100 atoms): 779 to 1,650 s each on 4 vCPUs (AMD EPYC, Intel Xeon).", "r²SCAN+rVV10 relaxation in VASP, 6 runs (100 atoms): 281 to 2,022 s each on 16 vCPUs (AMD EPYC, Intel Xeon).", "r²SCAN response to a field in VASP, 4 runs (100 atoms): 2,027 to 2,857 s each on 16 vCPUs (AMD EPYC, Intel Xeon).", "r²SCAN+rVV10 force constants in VASP, 4 runs (100 atoms): 460 to 792 s each on 16 vCPUs (AMD EPYC, Intel Xeon).", "r²SCAN+rVV10 elastic constants in VASP, 6 runs (100 atoms): 730 to 1,220 s each on 16 vCPUs (AMD EPYC, Intel Xeon).", "HSE06 levels in VASP, 4 runs (100 atoms): 141 to 367 s each on 16 vCPUs (AMD EPYC, Intel Xeon).", "r²SCAN optical spectrum in VASP, 4 runs (100 atoms): 382 to 717 s each on 16 vCPUs (AMD EPYC, Intel Xeon)."]}